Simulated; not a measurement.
{"formula": "Sr3Pd7Sb2", "space_group": "P2/m", "property": "orbital make-up of the electronic states", "method": {"name": "r²SCAN, with Löwdin's projections of the states", "program": "our DFT code", "known_error": "In our tests on 61 crystals, our DFT code and VASP agreed within 0.05 eV on a centre and 1 point on a share nine times in ten, but another choice of orbitals often changes a share by 10 to 60% of itself, and typically moves a centre by 0.1 eV, or by 0.3 for an early metal's d and 0.7 for a metal's p."}, "notes": ["Our DFT code projects the states on free atoms' orbitals, made orthogonal by Löwdin's method, and our own script averages over energy, so counts and shares are approximate.", "A shell's centre is the mean energy of the middle 80% of its filled states, over all its element's atoms, and its marks are the means around their 10% and 90% points. Its count includes its share of the bonds, so a formally empty shell has one too.", "Energies are from the Fermi level, and states are counted down to −12 eV, or −17 for Sb 5s and Sb 5p. A shell may have gaps between its marks, so its centre is a mean and needn't be a level. Weight in a distant band can pull a mark far out, and the centre too.", "Densities of states are of both spins, and are converged to about 5%, except beside narrow peaks and in dips. Those at the Fermi level are averaged over about 0.1 eV, so beside a steep edge they take in its tail.", "The rest of the states lies in shells that aren't named, such as most elements' outer s, or in no orbital, as between the atoms. Most metals' empty p shells aren't projected on, so their neighbours' counts and shares take in part of that weight.", "The empty d shell of Sr is projected on for the shares, and not for the counts.", "The d shell of Sr is wide enough to take in part of the neighbours' states, so its weight at the Fermi level can be too high.", "These states are calculated without spin–orbit coupling, which would split Sb 5p."], "structure": {"cell": {"a": 5.115, "b": 4.485, "c": 11.907, "beta": 96.53}, "sites": [["Sr", "1a", 0, 0, 0], ["Sr", "2m", 0.2211, 0, 0.3642], ["Pd", "1e", 0.5, 0.5, 0], ["Pd", "2m", 0.4639, 0, 0.8556], ["Pd", "2n", 0.2123, 0.5, 0.1806], ["Pd", "2n", 0.2705, 0.5, 0.5518], ["Sb", "2n", 0.2637, 0.5, 0.7716]], "relaxed_in": "r²SCAN", "starting_structure": "a calculated one from the Alexandria database"}, "values": {"filled_shells": {"Pd 4d": {"electrons_per_atom": 9.5, "centre_eV": -2.76, "lower_mark_eV": -4.3, "upper_mark_eV": -1.5}, "Sb 5s": {"electrons_per_atom": 1.6, "centre_eV": -10.16, "lower_mark_eV": -10.7, "upper_mark_eV": -4.9}, "Sb 5p": {"electrons_per_atom": 3.6, "centre_eV": -3.6, "lower_mark_eV": -5.4, "upper_mark_eV": -0.7}}, "states_at_the_fermi_level_per_eV_per_atom": 0.36, "mean_states_per_eV_per_atom_in_ranges_from_the_fermi_level": {"−1.5 to 0 eV": 0.55, "−0.3 to 0 eV": 0.31, "0 to 0.3 eV": 0.35, "0 to 1.5 eV": 0.37}, "shares_at_the_fermi_level_percent": {"Pd 4d": 29, "Sb 5p": 21, "Sr 4d": 19, "Sb 5s": 3, "the rest": 28}, "states_at_the_fermi_level_per_eV_per_atom_of_its_element": {"Sr 4d": 0.28, "Pd 4d": 0.18, "Sb 5s": 0.06, "Sb 5p": 0.46}}, "ground_state": {"method": "r²SCAN", "program": "our DFT code", "energy_above_hull_meV_per_atom": 65, "magnetic_order": "none"}, "notes_on_the_results": {"notes": ["Within 1.5 eV of the Fermi level the density of states, per eV and atom and averaged over about 0.1 eV, is highest (1.03) at −1.35 eV. Within 1.5 eV of the Fermi level it is lowest (0.29) at −0.25 eV."]}, "run_times": {"this_property": ["Our DFT code, r²SCAN single point with density of states, 2 runs (12 atoms, 168 k-points, 1,170-point k-mesh for the density of states): 58 to 79 s each on 16 vCPUs (Intel Xeon).", "Of these, the runs added for the analysis of the shells (methods run: r²SCAN) used 21 vCPU-minutes.", "Of these, the runs added for the analysis of the Fermi level (methods run: r²SCAN) used 15 vCPU-minutes.", "A calculation may also rest on runs that weren't added for it."]}}